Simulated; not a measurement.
{"formula": "MnPaBr6", "space_group": "R-3", "property": "orbital make-up of the electronic states", "method": {"name": "r²SCAN+U+rVV10 (U = 1.7 eV on Mn), with Löwdin's projections of the states", "program": "our DFT code", "known_error": "In our tests on eleven compounds of Cr to Ni, VASP's U, which acts on other orbitals than our DFT code's, gave the d states 1 to 9 points more of the valence edge, in one made the lowest empty state another band's, and moved the d states' centre up by up to 0.4 eV and the anion's p down by up to 0.6 in the five where those were compared, while another choice of orbitals often changes a share by 10 to 60% of itself."}, "notes": ["Our DFT code projects the states on free atoms' orbitals, made orthogonal by Löwdin's method, and our own script averages over energy, so counts and shares are approximate.", "A shell's centre is the mean energy of the middle 80% of its filled states, over all its element's atoms, and its marks are the means around their 10% and 90% points. Its count includes its share of the bonds, so a formally empty shell has one too.", "Energies are from the valence-band top, and states are counted down to −12 eV, or −17 for Pa 6d and Br 4p. A shell may have gaps between its marks, so its centre is a mean and needn't be a level. Weight in a distant band can pull a mark far out, and the centre too.", "The U lowers the filled states of the shell that it acts on and raises the empty ones, so these figures depend on its size.", "In reality the 5f states of Pa are much changed by spin–orbit coupling and by correlation, which are left out, so their figures are only a rough guide.", "The shares of the highest filled and the lowest empty state are means over any states that are degenerate with them. Those within 0.3 eV can differ, since a flatter band nearby can outweigh that state.", "The rest of the states lies in shells that aren't named, such as most elements' outer s, or in no orbital, as between the atoms. Most metals' empty p shells aren't projected on, so their neighbours' counts and shares take in part of that weight.", "The d shell of Pa is wide enough to take in part of the neighbours' states, so its weight in the filled states can be too high.", "These states are calculated without spin–orbit coupling, which would split Br 4p.", "The remaining notes are on the crystal's structure and ground state.", "Few compounds of Pa have been made, so a missing competing phase is likelier than usual.", "A partly filled 5f shell has several states in r²SCAN, and a calculation can end in one that is up to 0.1 eV per atom above the lowest, with another gap and another ranking of the magnetic orders.", "r²SCAN puts the filled 5f levels of protactinium too high and the empty ones too low, so the real gap may be much wider than r²SCAN's, as it was by 1.5 to 2 eV in our tests of three dioxides.", "With spin–orbit coupling a gap in r²SCAN+U+rVV10 is usually too narrow, so it needn't be nearer the real one than the gap without.", "r²SCAN+U+rVV10 can choose the wrong magnetic order, or give one to a crystal that really has none."], "caution": "The crystal's structure or ground state is in some doubt; see the notes after the results.", "values": {"filled_shells": {"Mn 3d": {"electrons_per_atom": 5.2, "centre_eV": -4.95, "lower_mark_eV": -5.7, "upper_mark_eV": -2.8}, "Pa 6d": {"electrons_per_atom": 2.2, "centre_eV": null, "lower_mark_eV": null, "upper_mark_eV": -2.8}, "Pa 5f": {"electrons_per_atom": 1.8, "centre_eV": -1.17, "lower_mark_eV": -3.5, "upper_mark_eV": 0.0}, "Br 4p": {"electrons_per_atom": 5.3, "centre_eV": -3.37, "lower_mark_eV": -5.0, "upper_mark_eV": -2.3}}, "shares_within_0.3_eV_of_the_valence_band_top_percent": {"Pa 5f": 99}, "shares_within_0.3_eV_of_the_conduction_band_bottom_percent": {"Pa 5f": 85, "Br 4p": 10, "the rest": 4}, "shares_of_the_highest_filled_state_percent": {"Pa 5f": 99}, "shares_of_the_lowest_empty_state_percent": {"Pa 5f": 88, "Br 4p": 3, "the rest": 9}, "other_spins_edge_below_the_valence_band_top_eV": 2.15, "other_spins_edge_above_the_conduction_band_bottom_eV": 0.49, "top_and_bottom_have_opposite_spins": false}, "structure": {"cell": {"a": 6.743, "c": 18.872}, "sites": [["Mn", "3a", 0, 0, 0], ["Pa", "3b", 0, 0, 0.5], ["Br", "18f", 0.0082, 0.3358, 0.7477]], "relaxed_in": "r²SCAN+U+rVV10 (U = 1.7 eV on Mn)", "starting_structure": "a calculated one from the Alexandria database"}, "ground_state": {"method": "r²SCAN+U+rVV10", "program": "our DFT code", "energy_above_hull_meV_per_atom": 36, "magnetic_order": "ferromagnetic"}, "notes_on_the_results": {"notes": ["Part of Pa 6d lies far down, among the s bands, which pull its lower mark down to −15.7 eV, and can pull its centre too, which comes out at −5.75 eV, so neither is given as a value.", "The remaining notes are on the crystal's structure and ground state.", "The ground state's moments on protactinium are the spins alone, without the orbital moments that spin–orbit coupling brings. The real moments on protactinium, and their order, may be quite different, or they may vanish."]}, "run_times": {"this_property": ["Our DFT code, r²SCAN+U+rVV10 single point with density of states (8 atoms, 5×5×5 k-mesh, 10×10×10 k-mesh for the density of states, spin-polarised): 79 s on 16 vCPUs (Intel Xeon)."]}}